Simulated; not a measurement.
{"subject": "A step of wet etching: the Si–Cl bond of Si(SiH₃)₃–Cl, attacked in water by water, helped by H₃PO₄, with 3 further water molecules", "context": "The cluster is a free molecule that stands for one site of silicon after a halogen's etch, with no lattice to hold it. The etchant is met in hot phosphoric acid. Clusters and etchants are crossed systematically, so this needn't be a workable etch, and one step's rate isn't a film's etch rate.", "cluster_smiles": "[SiH3][Si:1]([SiH3])([SiH3])[Cl:2]", "etchant_smiles": "[OH2:3].OP(O)(O)=O", "numbered_atoms": "1 is the centre, 2 leaves it, and 3 or an atom like it attacks. Protons on N, O, S and halogens are free to move, so the names are of the starting forms.", "total_charge": 0, "method": {"search": "A learned potential (OrbMol-v2), with a correction for the solvent that we fitted to DFT, searched at random for the complexes, intermediates and saddles, with protons passing directly or by way of the other molecules. It kept only paths on which the named etchant breaks the named bond, though a water may bind the centre too, and which leave the cluster's other bonds whole. So an attack by another of the molecules, on another bond or on a capping group may be faster. Most of that search ran on a quicker network that we taught to copy the potential, which then refined the lowest. All structures are closed shells, so no path by way of radicals, or of the solid's own electrons and holes, was searched.", "structures_and_vibrations": "B3LYP-D4 in PySCF, in a C-PCM continuum of water with SMD's radii (but at least 2 Å for metals), then converged the lowest candidates, followed each saddle downhill to both its ends by relaxations in short steps, and gave the vibrations, by differences of its forces. Its basis is def2-SVP on H to F, and def2-TZVP on heavier atoms without the main groups' f functions, with diffuse functions on N, chalcogens and halogens. Every structure, vibration and energy here is from DFT or beyond. ", "energies": "Final energies are single points by PySCF, in the def2-TZVPD basis with density fitting, in SMD's continuum of water at 25 °C, with SMD18's radii for Br and I and at least 2 Å for each metal. Elements past Kr have def2's scalar-relativistic core potentials, and there is no other relativity, no spin–orbit coupling and no counterpoise correction. The second continuum is C-PCM, with 1.2 times the van der Waals radii (1.32 Å for H, and at least 2.4 Å for metals) and no surface tensions. The values in a vacuum are on the same structures. There most ions with two or more negative charges don't bind their last electrons, which only the basis holds in. CCSD(T) is a composite estimate of its basis limit in a vacuum, with ωB97M-V's solvation energy added: Hartree–Fock in quadruple zeta, MP2's correlation extrapolated from triple and quadruple zeta (both by PySCF), and Psi4's DLPNO-CCSD(T) less its local MP2 in triple zeta, with its normal cut-offs, but for a tight one on pairs and looser ones on triples. The bases are jun-cc-pV(n+d)Z for H, B to F and Al to Cl, cc-pwCVnZ for the d block, and aug-cc-pwCVnZ less its highest diffuse shell for the heavier p block, with core potentials from Cu on. The d block's outer cores and the heavier p block's d shells are correlated, and other cores are frozen. On 14 small reactions of ours, the local approximation was 0.014 eV (0.6% of their mean size) from canonical CCSD(T) on average, and at most 0.04 eV (3%), and bound every complex a little too weakly.", "charges_and_bond_orders": "Charges, Wiberg's bond orders (both in intrinsic atomic orbitals) and frontier levels are ωB97M-V's in SMD. Atoms are numbered by their lines in that point's own structure, and angles are in degrees.", "free_energies": "A free energy adds to each method's energy the zero-point and thermal terms of a rigid rotor and harmonic oscillator, with Grimme's free-rotor entropy for soft modes, at 1 mol/L. Each state is the lowest arrangement that was found for it, with no symmetry number or entropy of conformers, so values are for one bond. Changes of conformer and of hydrogen bonds, the moves of protons away from an intermediate's centre or within the reactants' and products' complexes, and a metal's uptake of water are all taken to be fast.", "barriers_and_rates": "The barrier is the largest rise in free energy along the path, from the separate reactants, their complex, or any intermediate that is reached before that rise's top. B3LYP-D4, with estimated thermal terms, judges which minima off the path are so reached. But where such a minimum seemed deep enough to raise the barrier, and its way in lay within about 30 kJ/mol of that top, ωB97M-V at 25 °C settles it for all methods. Every method's barrier is along the path that is lowest by ωB97M-V, which needn't be its own lowest. Rates are Eyring's, with no tunnelling or recrossing. The continuum is that of pure water at 25 °C at every temperature, which is a rough stand-in for a hot or concentrated bath, and its own entropy is counted in the energy. Bringing molecules together costs a gas's entropy here, so a barrier from the separate reactants probably grows too fast with temperature, by roughly 15 kJ/mol in 100 K, and these rates give no reliable activation energy."}, "known_errors": "These calculations missed their check against measurements, in every method. On 31 measured rates of molecules in water, ωB97M-V's barriers are 13 kJ/mol (17%) off on average, which is over a hundredfold in rate. It orders 49 of 53 clearly different pairs of molecules' rates rightly, but its differences are about as far off as the measured ones are large. Against 19 etch rates of Si, Ge and their compounds, each taken as one site's barrier, it's 27 kJ/mol (30%) off, and orders only 16 of 21 clear pairs rightly, so it doesn't predict selectivities. Its 22 activation energies are 30 kJ/mol (51%) too low on average. No molecule tested an oxidation, fluoride's attack on Si, or any bond of Si or Ge but Si–O, and nothing tested HfO₂, ZrO₂, a low-k film or any III–V compound but AlN. Water's own path also runs in such a bath, so a barrier above water's doesn't mean that this etchant slows the step. In our own tests, three new searches in place of the one, with an earlier and less thorough way of following them up, moved 102 barriers by 4 kJ/mol (6%) on average, 13 of them by over 10, and by at most 26. Converging and vibrating the structures again in a triple-zeta basis on every atom moved 21 smaller cases' barriers by 1.2 kJ/mol (1.4%) on average, and by at most 4. The forces leave out the grid's response. Adding it, on a finer grid, moved 34 structures' free energies by 0.3 kJ/mol on average (0.4% of a typical barrier), and by at most 3.", "separate_reactants": {"about": "The zero of every level is the cluster alone at 1 mol/L, and the etchant together with its waters at 1 mol/L, each in the continuum.", "cluster": {"centre": "Si2", "centre's_charge": 0.22, "centre's_neighbours": [{"atoms": "Si2–Cl5", "group": "Cl, which leaves", "length_ang": 2.128, "bond_order": 0.82, "charge": -0.38, "hydrogen_bonds_accepted": 0}, {"atoms": "Si2–Si1", "group": "SiH₃", "length_ang": 2.348, "bond_order": 0.97, "charge": 0.42, "angle_from_the_leaving_atom": 107}, {"atoms": "Si2–Si3", "group": "SiH₃", "length_ang": 2.348, "bond_order": 0.97, "charge": 0.41, "angle_from_the_leaving_atom": 106}, {"atoms": "Si2–Si4", "group": "SiH₃", "length_ang": 2.348, "bond_order": 0.97, "charge": 0.42, "angle_from_the_leaving_atom": 107}], "highest_filled_eV": -9.617, "lowest_empty_eV": 0.582}, "etchant_with_its_waters": {"molecules": "H₃PO₄ + 4 H₂O", "highest_filled_eV": -11.133}}, "mechanism": "associative: the centre takes a new group, and the bond breaks afterwards", "lowest_path_found": [{"point": "the reactants' complex", "molecules": "Si₄H₉Cl + H₃PO₄ + 4 H₂O", "free_energy_at_25_C_kJ_per_mol": {"ωB97M-V": 30.8, "PBE0-D3(BJ)": 33.7, "r²SCAN-D4": 35.5, "LC-ωPBE-D3(BJ)": 31.0, "ωB97M-V in C-PCM": 41.0}, "energy_without_thermal_terms_by_ωB97M-V_kJ_per_mol": -34.4, "centre": "Si2", "centre's_charge": 0.23, "centre's_neighbours": [{"atoms": "Si2–Cl5", "group": "Cl, which leaves", "length_ang": 2.152, "bond_order": 0.78, "charge": -0.41, "hydrogen_bonds_accepted": 0}, {"atoms": "Si2–Si1", "group": "SiH₃", "length_ang": 2.351, "bond_order": 0.97, "charge": 0.42, "angle_from_the_leaving_atom": 103}, {"atoms": "Si2–Si3", "group": "SiH₃", "length_ang": 2.353, "bond_order": 0.97, "charge": 0.41, "angle_from_the_leaving_atom": 104}, {"atoms": "Si2–Si4", "group": "SiH₃", "length_ang": 2.353, "bond_order": 0.97, "charge": 0.43, "angle_from_the_leaving_atom": 104}]}, {"point": "saddle 1", "what": "Between the two ends of its descents, Si2–O14 forms.", "unstable_mode_per_cm": "48i", "that_mode_mostly_changes": ["Si2–O14"], "free_energy_at_25_C_kJ_per_mol": {"ωB97M-V": 35.8, "PBE0-D3(BJ)": 44.5, "r²SCAN-D4": 44.7, "LC-ωPBE-D3(BJ)": 39.8, "ωB97M-V in C-PCM": 40.6}, "energy_without_thermal_terms_by_ωB97M-V_kJ_per_mol": -29.0, "centre": "Si2", "centre's_charge": 0.27, "centre's_neighbours": [{"atoms": "Si2–Cl5", "group": "Cl, which leaves", "length_ang": 2.28, "bond_order": 0.6, "charge": -0.51, "hydrogen_bonds_accepted": 0}, {"atoms": "Si2–Si1", "group": "SiH₃", "length_ang": 2.343, "bond_order": 0.98, "charge": 0.42, "angle_from_the_leaving_atom": 92}, {"atoms": "Si2–Si3", "group": "SiH₃", "length_ang": 2.341, "bond_order": 0.97, "charge": 0.43, "angle_from_the_leaving_atom": 98}, {"atoms": "Si2–Si4", "group": "SiH₃", "length_ang": 2.34, "bond_order": 0.98, "charge": 0.42, "angle_from_the_leaving_atom": 92}, {"atoms": "Si2–O14", "group": "OH₂", "length_ang": 2.32, "bond_order": 0.2, "charge": -0.75, "hydrogen_bonds_accepted": 0, "angle_from_the_leaving_atom": 176}]}, {"point": "intermediate 1", "what": "an adduct", "molecules": "Si₄H₁₁OCl + H₃PO₄ + 3 H₂O", "free_energy_at_25_C_kJ_per_mol": {"ωB97M-V": 34.2, "PBE0-D3(BJ)": 41.3, "r²SCAN-D4": 41.7, "LC-ωPBE-D3(BJ)": 37.7, "ωB97M-V in C-PCM": 37.9}, "energy_without_thermal_terms_by_ωB97M-V_kJ_per_mol": -33.5, "centre": "Si2", "centre's_charge": 0.33, "centre's_neighbours": [{"atoms": "Si2–Cl5", "group": "Cl, which leaves", "length_ang": 2.543, "bond_order": 0.35, "charge": -0.64, "hydrogen_bonds_accepted": 0}, {"atoms": "Si2–Si1", "group": "SiH₃", "length_ang": 2.343, "bond_order": 0.98, "charge": 0.41, "angle_from_the_leaving_atom": 83}, {"atoms": "Si2–Si3", "group": "SiH₃", "length_ang": 2.338, "bond_order": 0.98, "charge": 0.42, "angle_from_the_leaving_atom": 83}, {"atoms": "Si2–Si4", "group": "SiH₃", "length_ang": 2.337, "bond_order": 0.98, "charge": 0.42, "angle_from_the_leaving_atom": 84}, {"atoms": "Si2–O14", "group": "OH₂", "length_ang": 1.935, "bond_order": 0.4, "charge": -0.71, "hydrogen_bonds_accepted": 0, "angle_from_the_leaving_atom": 177}]}, {"point": "saddle 2", "what": "Between the two ends of its descents, Si2–Cl5 breaks and H31 moves from O13 to O12.", "unstable_mode_per_cm": "560i", "that_mode_mostly_changes": ["O13–H31", "O12–H31"], "free_energy_at_25_C_kJ_per_mol": {"ωB97M-V": 35.3, "PBE0-D3(BJ)": 36.6, "r²SCAN-D4": 34.6, "LC-ωPBE-D3(BJ)": 34.6, "ωB97M-V in C-PCM": 41.6}, "energy_without_thermal_terms_by_ωB97M-V_kJ_per_mol": -22.9, "centre": "Si2", "centre's_charge": 0.38, "centre's_neighbours": [{"atoms": "Si2–Cl5", "group": "Cl, which leaves", "length_ang": 2.826, "bond_order": 0.19, "charge": -0.68, "hydrogen_bonds_accepted": 1}, {"atoms": "Si2–Si1", "group": "SiH₃", "length_ang": 2.344, "bond_order": 0.97, "charge": 0.4, "angle_from_the_leaving_atom": 78}, {"atoms": "Si2–Si3", "group": "SiH₃", "length_ang": 2.341, "bond_order": 0.98, "charge": 0.41, "angle_from_the_leaving_atom": 78}, {"atoms": "Si2–Si4", "group": "SiH₃", "length_ang": 2.345, "bond_order": 0.98, "charge": 0.41, "angle_from_the_leaving_atom": 80}, {"atoms": "Si2–O13", "group": "OH", "length_ang": 1.804, "bond_order": 0.53, "charge": -0.77, "hydrogen_bonds_accepted": 1, "angle_from_the_leaving_atom": 176}], "other_changing_bonds": [{"atoms": "O12–H31", "length_ang": 1.191, "bond_order": 0.43}, {"atoms": "O13–H31", "length_ang": 1.226, "bond_order": 0.4}]}, {"point": "the products' complex", "molecules": "Si₄H₁₀O + H₄PO₄⁺ + Cl⁻ + 3 H₂O", "free_energy_at_25_C_kJ_per_mol": {"ωB97M-V": 9.3, "PBE0-D3(BJ)": 0.3, "r²SCAN-D4": -3.8, "LC-ωPBE-D3(BJ)": 4.1, "ωB97M-V in C-PCM": 4.2}, "energy_without_thermal_terms_by_ωB97M-V_kJ_per_mol": -38.9, "centre": "Si2", "centre's_charge": 0.47, "centre's_neighbours": [{"atoms": "Si2–Cl5", "group": "Cl, which leaves", "length_ang": 4.027, "bond_order": 0, "charge": -0.7, "hydrogen_bonds_accepted": 3}, {"atoms": "Si2–Si1", "group": "SiH₃", "length_ang": 2.352, "bond_order": 0.97, "charge": 0.38}, {"atoms": "Si2–Si3", "group": "SiH₃", "length_ang": 2.351, "bond_order": 0.96, "charge": 0.38}, {"atoms": "Si2–Si4", "group": "SiH₃", "length_ang": 2.355, "bond_order": 0.96, "charge": 0.37}, {"atoms": "Si2–O14", "group": "OH", "length_ang": 1.692, "bond_order": 0.7, "charge": -0.84, "hydrogen_bonds_accepted": 1}]}], "barrier": {"at_25_C_kJ_per_mol": {"ωB97M-V": 35.8, "PBE0-D3(BJ)": 44.5, "r²SCAN-D4": 44.7, "LC-ωPBE-D3(BJ)": 39.8, "ωB97M-V in C-PCM": 41.6}, "range_over_the_methods_kJ_per_mol": 8.9, "that_range_as_percent_of_ωB97M-V's_barrier": 25, "by_ωB97M-V_it_runs": "from the separate reactants to saddle 1", "its_parts_by_ωB97M-V_kJ_per_mol": {"energy_in_a_vacuum": -3.3, "the_continuum": -25.7, "zero_point_energy": 8.7, "thermal_enthalpy": 0.7, "minus_T_times_entropy": 55.4}, "the_same_rise_by_the_structures'_B3LYP-D4_kJ_per_mol": 47.3}, "rates": [{"celsius": 25, "barrier_by_ωB97M-V_kJ_per_mol": 35.8, "log10_of_the_rate_per_second_with_1_mol_per_L_of_etchant": {"ωB97M-V": 6.5, "PBE0-D3(BJ)": 5.0, "r²SCAN-D4": 5.0, "LC-ωPBE-D3(BJ)": 5.8, "ωB97M-V in C-PCM": 5.5}, "log10_of_the_dilute_rate_constant_from_the_separate_reactants_by_ωB97M-V_L_per_mol_s": 6.5}, {"celsius": 80, "barrier_by_ωB97M-V_kJ_per_mol": 46.8, "log10_of_the_rate_per_second_with_1_mol_per_L_of_etchant": {"ωB97M-V": 5.9, "PBE0-D3(BJ)": 4.7, "r²SCAN-D4": 4.7, "LC-ωPBE-D3(BJ)": 5.4, "ωB97M-V in C-PCM": 5.0}}, {"celsius": 160, "barrier_by_ωB97M-V_kJ_per_mol": 63.5, "log10_of_the_rate_per_second_with_1_mol_per_L_of_etchant": {"ωB97M-V": 5.3, "PBE0-D3(BJ)": 4.5, "r²SCAN-D4": 4.5, "LC-ωPBE-D3(BJ)": 5.1, "ωB97M-V in C-PCM": 4.5}}], "other_minima": [{"point": "intermediate 2", "what": "an adduct", "molecules": "Si₄H₁₂PO₄Cl + 4 H₂O", "free_energy_at_25_C_kJ_per_mol": {"ωB97M-V": 10.3, "PBE0-D3(BJ)": 12.2, "r²SCAN-D4": 15.0, "LC-ωPBE-D3(BJ)": 9.8, "ωB97M-V in C-PCM": 10.2}, "energy_without_thermal_terms_by_ωB97M-V_kJ_per_mol": -44.8, "centre": "Si2", "centre's_charge": 0.39, "centre's_neighbours": [{"atoms": "Si2–Cl5", "group": "Cl, which leaves", "length_ang": 2.736, "bond_order": 0.23, "charge": -0.7, "hydrogen_bonds_accepted": 0}, {"atoms": "Si2–Si1", "group": "SiH₃", "length_ang": 2.338, "bond_order": 0.97, "charge": 0.41, "angle_from_the_leaving_atom": 79}, {"atoms": "Si2–Si3", "group": "SiH₃", "length_ang": 2.341, "bond_order": 0.97, "charge": 0.4, "angle_from_the_leaving_atom": 78}, {"atoms": "Si2–Si4", "group": "SiH₃", "length_ang": 2.335, "bond_order": 0.98, "charge": 0.43, "angle_from_the_leaving_atom": 79}, {"atoms": "Si2–O11", "group": "O(P)", "length_ang": 1.796, "bond_order": 0.5, "charge": -0.97, "hydrogen_bonds_accepted": 0, "angle_from_the_leaving_atom": 178}]}], "net_reaction": {"about": "That bond's reaction with the neutral reagent, between separate molecules in the continuum with no explicit water, each at 1 mol/L but for water, which is pure. Against eight measured equilibria, ωB97M-V's net reactions are 28 kJ/mol (109%) too favourable for the four in which HF replaces a borate's OH, and 6 (47%) off on average for the rest.", "smiles": "O + [SiH3][Si]([SiH3])([SiH3])Cl >> Cl + O[Si]([SiH3])([SiH3])[SiH3]", "free_energy_at_25_C_kJ_per_mol": {"ωB97M-V": 22.1, "PBE0-D3(BJ)": 27.0, "r²SCAN-D4": 20.6, "LC-ωPBE-D3(BJ)": 23.1, "CCSD(T)": 24.1, "ωB97M-V in C-PCM": 15.8}, "energy_without_thermal_terms_by_ωB97M-V_kJ_per_mol": 36.6}, "other_saddles_or_held_points": {"about": "These are the structures' own B3LYP-D4 energies, with no thermal terms, above the reactants' complex. None is on the paths above.", "list": [{"between": ["the reactants' complex", "intermediate 2"], "is_a_saddle": true, "energy_kJ_per_mol": 13.6, "changing_bonds_ang": ["Si–Cl 2.30", "Si–O 2.20", "O–H 1.05", "O–H 1.46"]}, {"between": ["the reactants' complex", "the products' complex"], "is_a_saddle": true, "energy_kJ_per_mol": 30.3, "changing_bonds_ang": ["Si–Cl 2.68", "Si–O 1.85", "O–H 1.19", "O–H 1.22"]}, {"between": ["intermediate 2", "a side reaction's product"], "is_a_saddle": false, "energy_kJ_per_mol": 40.9, "changing_bonds_ang": ["Si–Cl 4.53"]}]}, "starts_in_the_search": 11269, "series": ["Si–Cl, with H or SiH₃ on the centre, in which what changes is the number of SiH₃ groups on the centre", "Si(SiH₃)₃–Cl with each etchant"], "structures_ang": {"the separate cluster": ["Si 0.657 1.879 1.065", "Si -0.379 0.236 -0.254", "Si 1.070 -0.647 -1.876", "Si -1.388 -1.443 1.040", "Cl -1.948 1.209 -1.313", "H -0.328 2.460 2.014", "H 1.196 2.957 0.197", "H 1.770 1.257 1.828", "H 1.616 0.451 -2.715", "H 2.188 -1.349 -1.195", "H 0.336 -1.608 -2.739", "H -2.103 -2.399 0.157", "H -0.334 -2.166 1.799", "H -2.352 -0.836 1.992"], "the reactants' complex": ["Si 1.620 -1.526 -3.081", "Si -0.559 -0.665 -2.891", "Si -0.498 1.640 -2.421", "Si -2.133 -1.893 -1.646", "Cl -1.295 -0.753 -4.911", "O -1.229 1.149 1.207", "O 1.334 -2.956 0.097", "P 0.958 -1.761 0.876", "O 2.222 -0.966 1.362", "O 0.110 -2.152 2.147", "O 0.079 -0.768 0.016", "O 1.780 1.047 2.902", "O -0.703 -0.095 3.553", "O 0.684 3.076 1.320", "H 2.496 -1.048 -1.985", "H 1.617 -3.010 -3.119", "H 2.164 -1.026 -4.372", "H -1.802 2.108 -1.882", "H 0.572 1.955 -1.441", "H -0.216 2.370 -3.685", "H -2.766 -1.043 -0.607", "H -3.199 -2.350 -2.579", "H -1.527 -3.089 -1.014", "H -2.057 1.408 0.775", "H 0.538 3.955 1.705", "H -1.351 -0.192 4.267", "H 1.475 1.809 2.360", "H -0.211 -1.398 2.739", "H -0.646 1.949 1.214", "H 0.971 0.740 3.364", "H -1.137 0.419 2.831", "H 2.056 -0.144 1.956", "H 1.073 3.239 0.445", "H -0.421 -0.032 0.498"], "saddle 1": ["Si -1.462 1.259 1.084", "Si -2.544 0.151 -0.673", "Si -4.161 -1.462 -0.157", "Si -1.703 0.267 -2.854", "Cl -3.937 1.921 -1.024", "O 2.411 2.647 0.774", "O 1.349 -1.716 -1.330", "P 2.072 -0.703 -0.522", "O 3.570 -0.568 -0.949", "O 2.139 -1.028 1.019", "O 1.372 0.698 -0.685", "O -0.018 -2.180 2.067", "O 4.811 1.392 0.165", "O -1.221 -1.735 -0.398", "H -0.413 0.480 1.779", "H -0.871 2.522 0.571", "H -2.505 1.618 2.084", "H -3.768 -2.215 1.063", "H -5.495 -0.852 0.081", "H -4.285 -2.430 -1.280", "H -0.752 -0.820 -3.198", "H -1.021 1.575 -3.040", "H -2.849 0.202 -3.799", "H 5.300 1.133 0.962", "H 2.261 3.541 0.425", "H -0.351 -1.742 -0.868", "H 4.104 0.183 -0.499", "H 2.086 2.670 1.689", "H -0.380 -1.722 2.844", "H 0.131 -3.097 2.350", "H 1.731 1.448 -0.123", "H 4.052 1.931 0.486", "H -0.968 -1.935 0.532", "H 1.315 -1.433 1.426"], "intermediate 1": ["Si -1.553 1.102 1.090", "Si -2.319 -0.386 -0.548", "Si -1.862 0.023 -2.804", "Si -4.136 -1.742 0.021", "Cl -4.094 1.400 -0.901", "O 2.380 2.767 0.950", "O 1.380 -1.499 -1.341", "P 2.122 -0.499 -0.523", "O 3.587 -0.309 -1.019", "O 2.264 -0.901 0.995", "O 1.370 0.879 -0.588", "O 0.155 -2.206 2.023", "O 4.787 1.697 0.040", "O -1.008 -1.795 -0.351", "H -0.392 0.578 1.859", "H -1.161 2.399 0.483", "H -2.648 1.349 2.064", "H -0.790 -0.865 -3.335", "H -3.082 -0.208 -3.618", "H -1.420 1.430 -2.984", "H -3.702 -3.110 0.423", "H -5.059 -1.881 -1.136", "H -4.888 -1.152 1.159", "H 4.027 2.211 0.398", "H 2.112 3.674 0.731", "H -0.123 -1.699 -0.836", "H 4.106 0.487 -0.624", "H 2.184 2.661 1.896", "H -0.245 -1.793 2.806", "H 0.358 -3.120 2.282", "H 1.711 1.610 0.012", "H 5.210 2.280 -0.611", "H -0.738 -2.033 0.579", "H 1.471 -1.351 1.407"], "saddle 2": ["Si 1.530 0.159 -2.083", "Si 0.341 1.732 -0.815", "Si -1.653 1.274 0.322", "Si 0.317 3.847 -1.828", "Cl -1.442 1.212 -2.945", "O -2.015 -1.784 -2.169", "O -0.472 -3.206 -0.724", "P 0.096 -2.813 0.668", "O -1.133 -2.350 1.514", "O 0.641 -4.181 1.261", "O 1.232 -1.851 0.663", "O 1.640 0.159 2.159", "O 1.409 2.001 0.614", "O -0.629 -0.877 3.570", "H 0.817 -1.115 -2.315", "H 2.828 -0.145 -1.415", "H 1.857 0.765 -3.401", "H -2.220 -0.060 0.029", "H -2.654 2.315 -0.025", "H -1.424 1.359 1.793", "H 1.230 4.775 -1.099", "H -1.044 4.443 -1.795", "H 0.780 3.780 -3.238", "H -1.794 -0.844 -2.383", "H -2.895 -1.745 -1.762", "H -1.067 -2.552 -1.253", "H -0.939 -1.772 2.336", "H -0.010 -4.902 1.321", "H 1.518 -0.684 1.586", "H 2.527 0.124 2.557", "H 1.561 1.091 1.423", "H 2.271 2.422 0.457", "H -1.344 -0.233 3.700", "H 0.140 -0.345 3.279"], "the products' complex": ["Si -2.808 1.295 -2.433", "Si -0.519 0.944 -2.023", "Si 0.760 2.444 -3.305", "Si 0.029 -1.256 -2.661", "Cl -2.523 1.660 1.395", "O -0.489 0.998 3.641", "O 1.561 -0.089 0.947", "P 1.079 -1.423 1.576", "O 0.581 -1.175 3.017", "O 2.259 -2.413 1.621", "O 0.014 -2.105 0.702", "O -2.371 -1.377 0.715", "O 4.271 -1.858 3.069", "O -0.139 1.212 -0.396", "H -3.649 0.297 -1.724", "H -3.010 1.123 -3.898", "H -3.242 2.664 -2.054", "H 0.439 3.852 -2.946", "H 0.466 2.240 -4.748", "H 2.214 2.222 -3.081", "H 0.026 -1.291 -4.150", "H -0.960 -2.249 -2.172", "H 1.384 -1.637 -2.186", "H -1.147 1.254 2.946", "H 0.878 0.453 0.392", "H 4.575 -0.947 2.919", "H -2.467 -0.415 0.931", "H 3.068 -2.169 2.217", "H 0.160 1.720 3.659", "H -2.748 -1.478 -0.174", "H 4.048 -1.895 4.014", "H 0.144 -0.248 3.257", "H -0.899 1.414 0.219", "H -0.987 -1.764 0.714"], "intermediate 2": ["Si -0.071 0.133 -3.233", "Si -0.218 1.186 -1.151", "Si 1.472 2.715 -0.617", "Si -2.380 1.748 -0.471", "Cl -0.789 3.262 -2.839", "O 2.717 -2.586 -2.351", "O 2.507 -0.967 -0.414", "P 1.280 -0.985 0.525", "O 0.856 -2.460 0.705", "O 1.757 -0.357 1.850", "O 0.096 -0.186 -0.035", "O -2.052 -0.475 2.981", "O 0.164 1.108 3.090", "O -1.181 -2.922 2.103", "H -1.350 0.222 -3.982", "H 0.223 -1.323 -3.060", "H 1.020 0.702 -4.063", "H 2.334 2.997 -1.792", "H 2.357 2.176 0.456", "H 0.900 3.987 -0.110", "H -2.437 3.124 0.084", "H -2.857 0.827 0.605", "H -3.353 1.629 -1.586", "H 1.893 -2.597 -2.867", "H -0.018 1.928 2.602", "H -1.893 -3.316 1.575", "H 2.555 -1.643 -1.197", "H -0.004 -2.652 1.276", "H -2.630 -0.095 2.296", "H -0.688 0.603 3.092", "H -2.597 -0.506 3.784", "H 1.089 0.284 2.360", "H -1.540 -2.059 2.432", "H 2.840 -3.502 -2.050"]}, "run_times": ["search by a learned potential (OrbMol-v2) plus a model of solvation (34 atoms): 706 s on 32 vCPUs (AMD EPYC).", "convergence of saddles, with the descents to their ends, by B3LYP-D4 in C-PCM water, in PySCF, 7 runs (34 atoms): 676 to 1,921 s each on 16 vCPUs (AMD EPYC, Intel Xeon).", "relaxation of the lowest candidates by B3LYP-D4 in C-PCM water, in PySCF, 5 runs (34 atoms): 69 to 1,070 s each on 16 vCPUs (AMD EPYC, Intel Xeon).", "vibrations by B3LYP-D4 in C-PCM water, in PySCF, 6 runs (34 atoms): 1,195 to 1,468 s each on 32 vCPUs (AMD EPYC, Intel Xeon).", "def2-TZVPD single points in PySCF, in four functionals in SMD water, and in ωB97M-V also in C-PCM and a vacuum, 7 runs (34 atoms): 941 to 1,350 s each on 8 vCPUs (AMD EPYC, Intel Xeon).", "search by a learned potential (OrbMol-v2) plus a model of solvation, 3 runs (14 to 20 atoms): 21 to 636 s each on 16 vCPUs (AMD EPYC, Intel Xeon).", "relaxation of the lowest candidates by B3LYP-D4 in C-PCM water, in PySCF, 4 runs (2 to 15 atoms): 16 to 36 s each on 4 vCPUs (AMD EPYC).", "vibrations by B3LYP-D4 in C-PCM water, in PySCF, 3 runs (14 to 20 atoms): 125 to 343 s each on 16 vCPUs (AMD EPYC).", "relaxation of the lowest candidates by B3LYP-D4 in C-PCM water, in PySCF (20 atoms): 182 s on 8 vCPUs (AMD EPYC).", "search by a learned potential (OrbMol-v2) plus a model of solvation, 2 runs (2 to 3 atoms): 9 to 10 s each on 4 vCPUs (AMD EPYC).", "vibrations by B3LYP-D4 in C-PCM water, in PySCF, 2 runs (2 to 3 atoms): 7 s each on 4 vCPUs (AMD EPYC).", "def2-TZVPD single points in PySCF, in four functionals in SMD water, and in ωB97M-V also in C-PCM and a vacuum, 5 runs (2 to 20 atoms): 9 to 464 s each on 4 vCPUs (AMD EPYC, Intel Xeon)."]}